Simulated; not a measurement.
{"formula": "Sr2SnBiP", "space_group": "P2_1/m", "property": "band gap under pressure", "method": {"name": "r²SCAN+rVV10, from cells of slightly less and more volume with the shape and atoms relaxed, at 0 K", "program": "dft", "known_error": "In our tests of r²SCAN on nine mostly stiff crystals without moments, the gap's dE/d ln V was on average 1.0 eV from the measured one and its dE/dP 7 meV per GPa, though a soft crystal's error per GPa can be many times that."}, "notes": ["The remaining notes are on the crystal's structure and ground state.", "The ground state's two gaps alone don't show whether spin–orbit coupling has inverted the bands.", "Without spin–orbit coupling, the gap in r²SCAN+rVV10 of a compound of Pb, Bi or Po can be far wider than the real one, as it is in PbTe and Bi₂Te₃.", "With spin–orbit coupling a gap in r²SCAN+rVV10 is usually too narrow, unless the bands are inverted, so it needn't be nearer the real one than the gap without."], "caution": "Some of these results are doubtful; see the notes after them.", "values": {"gap_slope_with_pressure_meV_per_GPa": 70.0, "gap_slope_with_log_volume_eV": -2.36, "least_direct_gap_slope_with_log_volume_eV": -2.22, "hydrostatic_bulk_modulus_GPa": 33.8}, "structure": {"cell": {"a": 7.124, "b": 4.492, "c": 10.996, "beta": 105.62}, "sites": [["Sr", "2e", 0.1285, 0.25, 0.3648], ["Sr", "2e", 0.7746, 0.25, 0.0107], ["Sn", "2e", 0.3424, 0.25, 0.7804], ["Bi", "2e", 0.6381, 0.25, 0.3923], ["P", "2e", 0.0013, 0.25, 0.8238]], "relaxed_in": "r²SCAN+rVV10", "starting_structure": "a calculated one from the Alexandria database"}, "ground_state": {"method": "r²SCAN+rVV10", "program": "dft", "energy_above_hull_meV_per_atom": 54, "band_gap_eV": 0.45, "band_gap_with_spin_orbit_eV": 0.28, "magnetic_order": "none"}, "notes_on_the_results": {"notes": ["With 2% less and more volume (steps of 0.02 in ln V), and the shape and atoms relaxed, the pressure changes by +0.70 and −0.65 GPa, which is a bulk modulus of 33.8 GPa. Each 1% of volume changes a by 0.46%, b by 0.24% and c by 0.37%, and the angles too.", "The r²SCAN+rVV10 gap changes by +49 meV when squeezed and by −45 meV when stretched, so dE/d ln V is −2.36 eV and dE/dP is 70.0 meV per GPa.", "The least direct gap changes by +46 meV when squeezed and by −43 meV when stretched, so its dE/d ln V is −2.22 eV and its dE/dP is 65.7 meV per GPa.", "Spin–orbit coupling may invert the bands, and these values, which leave it out, could then be far off."]}, "run_times": {"this_property": ["r²SCAN+rVV10 relaxation in a fixed cell, 9 runs (10 atoms, 120 k-points): from 12 s (4 steps) to 26 s (5 steps) on 16 vCPUs (AMD EPYC), summing to 2.8 min.", "r²SCAN+rVV10 single point with band energies, 3 runs (10 atoms, 72 k-points, bands at 41 k-points): 5 to 9 s each on 16 vCPUs (AMD EPYC), summing to 22 s.", "Together these used 51 vCPU-minutes."]}}